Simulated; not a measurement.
{"formula": "Ti9O17", "space_group": "P-1", "property": "orbital make-up of the electronic states", "method": {"name": "r²SCAN+U (U = 1.4 eV on Ti), with Löwdin's projections of the states", "program": "our DFT code", "known_error": "In our tests on eleven compounds of Cr to Ni, VASP's U, which acts on other orbitals than our DFT code's, gave the d states 1 to 9 points more of the valence edge, in one made the lowest empty state another band's, and moved the d states' centre up by up to 0.4 eV and the anion's p down by up to 0.6 in the five where those were compared, while another choice of orbitals often changes a share by 10 to 60% of itself."}, "notes": ["Our DFT code projects the states on free atoms' orbitals, made orthogonal by Löwdin's method, and our own script averages over energy, so counts and shares are approximate.", "A shell's centre is the mean energy of the middle 80% of its filled states, over all its element's atoms, and its marks are the means around their 10% and 90% points. Its count includes its share of the bonds, so a formally empty shell has one too.", "What a shell has below the lowest energy that is counted, as in the 2s bands of N, O and F, is left out, so its count can be short.", "Energies are from the valence-band top, and states are counted down to −12 eV. A shell may have gaps between its marks, so its centre is a mean and needn't be a level. Weight in a distant band can pull a mark far out, and the centre too.", "The U lowers the filled states of the shell that it acts on and raises the empty ones, so these figures depend on its size.", "The shares of the highest filled and the lowest empty state are means over any states that are degenerate with them. Those within 0.3 eV can differ, since a flatter band nearby can outweigh that state.", "The rest of the states lies in shells that aren't named, such as most elements' outer s, or in no orbital, as between the atoms. Most metals' empty p shells aren't projected on, so their neighbours' counts and shares take in part of that weight.", "The remaining notes are on the crystal's structure and ground state.", "r²SCAN+U can choose the wrong magnetic order, or give one to a crystal that really has none.", "A U can give moments to a compound with one d electron that really has none, as it does the metal SrVO₃, and VO₂, whose ions really pair."], "caution": "The crystal's structure or ground state is in some doubt; see the notes after the results.", "structure": {"cell": {"a": 5.552, "b": 7.138, "c": 14.78, "alpha": 96.51, "beta": 90.69, "gamma": 108.36}, "sites": [["Ti", "1a", 0, 0, 0], ["Ti", "1c", 0, 0.5, 0], ["Ti", "2i", 0.1577, 0.3993, 0.775], ["Ti", "2i", 0.1651, 0.902, 0.7737], ["Ti", "2i", 0.252, 0.4092, 0.3386], ["Ti", "2i", 0.2609, 0.9103, 0.3436], ["Ti", "2i", 0.2964, 0.3107, 0.5418], ["Ti", "2i", 0.3032, 0.8103, 0.5451], ["Ti", "2i", 0.4193, 0.8026, 0.1174], ["Ti", "2i", 0.4274, 0.3, 0.1101], ["O", "2i", 0.0384, 0.8224, 0.4543], ["O", "2i", 0.0415, 0.1144, 0.7281], ["O", "2i", 0.0503, 0.6303, 0.1252], ["O", "2i", 0.0944, 0.7578, 0.6432], ["O", "2i", 0.1294, 0.2881, 0.0367], ["O", "2i", 0.1413, 0.6156, 0.3065], ["O", "2i", 0.1985, 0.263, 0.2241], ["O", "2i", 0.211, 0.0277, 0.8933], ["O", "2i", 0.2851, 0.686, 0.805], ["O", "2i", 0.2948, 0.0157, 0.0788], ["O", "2i", 0.2924, 0.5317, 0.4772], ["O", "2i", 0.3481, 0.1882, 0.4051], ["O", "2i", 0.351, 0.6624, 0.987], ["O", "2i", 0.384, 0.449, 0.658], ["O", "2i", 0.4664, 0.1132, 0.5694], ["O", "2i", 0.4576, 0.413, 0.8439], ["O", "2i", 0.4886, 0.9487, 0.2495]], "relaxed_in": "r²SCAN+U (U = 1.4 eV on Ti)", "starting_structure": "a measured one from the Crystallography Open Database"}, "values": {"filled_shells": {"Ti 3d": {"electrons_per_atom": 1.9, "centre_eV": -5.33, "lower_mark_eV": -6.9, "upper_mark_eV": -1.6}, "O 2p": {"electrons_per_atom": 4.9, "centre_eV": -4.86, "lower_mark_eV": -6.7, "upper_mark_eV": -3.1}}, "shares_within_0.3_eV_of_the_valence_band_top_percent": {"Ti 3d": 88, "O 2p": 11, "the rest": 2}, "shares_within_0.3_eV_of_the_conduction_band_bottom_percent": {"Ti 3d": 93, "O 2p": 5, "the rest": 2}, "shares_of_the_highest_filled_state_percent": {"Ti 3d": 86, "O 2p": 12, "the rest": 2}, "shares_of_the_lowest_empty_state_percent": {"Ti 3d": 92, "O 2p": 4, "the rest": 4}}, "ground_state": {"method": "r²SCAN+U", "program": "our DFT code", "energy_above_hull_meV_per_atom": 4, "magnetic_order": "antiferromagnetic"}, "notes_on_the_results": {"notes": ["The remaining notes are on the crystal's structure and ground state.", "The electrons with a U may settle in several states, and this is the lowest that a search found in this cell."]}, "run_times": {"this_property": ["Our DFT code, r²SCAN+U single point with density of states (52 atoms, 90 k-points, 396-point k-mesh for the density of states, spin-polarised): 21 min on 16 vCPUs (AMD EPYC)."]}}